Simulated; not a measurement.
{"formula": "Cs2MnS2", "space_group": "Ibam", "property": "orbital make-up of the electronic states", "method": {"name": "r²SCAN+rVV10, with Löwdin's projections of the states", "program": "our DFT code", "known_error": "In our tests on 61 crystals, our DFT code and VASP agreed within 0.05 eV on a centre and 1 point on a share nine times in ten, but another choice of orbitals often changes a share by 10 to 60% of itself, and typically moves a centre by 0.1 eV, or by 0.3 for an early metal's d and 0.7 for a metal's p."}, "notes": ["Our DFT code projects the states on free atoms' orbitals, made orthogonal by Löwdin's method, and our own script averages over energy, so counts and shares are approximate.", "A shell's centre is the mean energy of the middle 80% of its filled states, over all its element's atoms, and its marks are the means around their 10% and 90% points. Its count includes its share of the bonds, so a formally empty shell has one too.", "Energies are from the valence-band top, and states are counted down to −12 eV, or −17 for Cs 5p and S 3p. A shell may have gaps between its marks, so its centre is a mean and needn't be a level. Weight in a distant band can pull a mark far out, and the centre too.", "The shares of the highest filled and the lowest empty state are means over any states that are degenerate with them. Those within 0.3 eV can differ, since a flatter band nearby can outweigh that state.", "The empty d shell of Cs isn't projected on, so the other atoms' shares take in part of that weight.", "These states are calculated without spin–orbit coupling, which would split Cs 5p.", "The remaining notes are on the crystal's structure and ground state.", "Without a U, the gap in r²SCAN+rVV10 of a compound with moments on an open d shell can be several times too narrow.", "r²SCAN+rVV10 can choose the wrong magnetic order, or give one to a crystal that really has none."], "caution": "Some of these results are doubtful; see the notes after them.", "structure": {"cell": {"a": 7.318, "b": 13.806, "c": 6.317}, "sites": [["Cs", "8j", 0.1588, 0.3492, 0], ["Mn", "4a", 0, 0, 0.25], ["S", "8j", 0.1763, 0.0945, 0]], "relaxed_in": "r²SCAN+rVV10", "starting_structure": "a calculated one from the Materials Project"}, "values": {"filled_shells": {"Cs 5p": {"electrons_per_atom": 6.0, "centre_eV": -8.72, "lower_mark_eV": -9.2, "upper_mark_eV": -8.4}, "Mn 3d": {"electrons_per_atom": 5.4, "centre_eV": -2.16, "lower_mark_eV": -3.3, "upper_mark_eV": -0.3}, "S 3p": {"electrons_per_atom": 5.2, "centre_eV": -1.96, "lower_mark_eV": -3.4, "upper_mark_eV": -0.4}}, "shares_within_0.3_eV_of_the_valence_band_top_percent": {"S 3p": 58, "Mn 3d": 35, "the rest": 7}, "shares_within_0.3_eV_of_the_conduction_band_bottom_percent": {"Mn 3d": 36, "S 3p": 2, "the rest": 62}, "shares_of_the_highest_filled_state_percent": {"S 3p": 63, "Mn 3d": 31, "the rest": 5}, "shares_of_the_lowest_empty_state_percent": {"Mn 3d": 29, "S 3p": 2, "the rest": 69}}, "ground_state": {"method": "r²SCAN+rVV10", "program": "our DFT code", "energy_above_hull_meV_per_atom": 0, "magnetic_order": "antiferromagnetic"}, "notes_on_the_results": {"notes": ["The highest energy at which Cs 5p holds most of the states is −8.25 eV, and the next band begins 4.30 eV above that.", "The rest of the states lies in shells that aren't named, such as most elements' outer s, or in no orbital, as between the atoms. At the conduction-band bottom it is so large that the named shells are a poor description. Most metals' empty p shells aren't projected on, so their neighbours' counts and shares take in part of that weight."]}, "run_times": {"this_property": ["Our DFT code, r²SCAN+rVV10 single point with density of states (10 atoms, 5×5×5 k-mesh, 10×10×10 k-mesh for the density of states, spin-polarised): 97 s on 16 vCPUs (AMD EPYC)."]}}